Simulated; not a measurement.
{"formula": "Bi3ScS6", "space_group": "R-3", "property": "Seebeck coefficient against doping and temperature", "of": {"carriers": "holes"}, "method": {"name": "Boltzmann equation at a constant relaxation time, on r²SCAN's bands with spin–orbit coupling and without rVV10", "program": "The DFT code and BoltzTraP2 26.3.1", "known_error": "In our only tests with gaps over 1 eV in r²SCAN, on three oxides and TiCoSb, whose gaps reach 2.2 eV, it fell short of all 14 measured coefficients, typically by a third. Our checks add no k-points between the lines that a note describes, so a value can occasionally be off by several times what they show, above all where many bands cross near an edge, as in a supercell."}, "notes": ["Each mass is that of one parabolic band with as many holes and the same conductivity or Seebeck coefficient.", "The values without an axis are for grains of all orientations side by side.", "While one sign of carrier conducts, the coefficient depends on how the relaxation time changes with energy, and not on its length. The second set of values has scattering in proportion to the density of states, which in doped crystals missed measurements by more, nearly always falling short, and sometimes had the wrong sign.", "The highest power factor is sought among the dopings of 10¹⁷ to 10²¹ per cm³ that give the coefficient the carriers' own sign, and leave the Fermi level within 0.5 eV of the gap.", "Doping only moves the Fermi level in the static crystal's bands, which is crude at 10²¹ per cm³. Phonon drag and polarons are left out, and whether the crystal can be so doped or so heated isn't calculated.", "The remaining notes are on the crystal's structure and ground state.", "Without spin–orbit coupling, the gap in r²SCAN+rVV10 of a compound of Pb, Bi or Po can be far wider than the real one, as it is in PbTe and Bi₂Te₃.", "With spin–orbit coupling a gap in r²SCAN+rVV10 is usually too narrow, so it needn't be nearer the real one than the gap without."], "caution": "Some of these results are doubtful; see the notes after them.", "values": {"net_doping_per_cm3": [1e+18, 1e+19, 1e+20, 1e+21], "seebeck_coefficient_microvolt_per_K": {"300 K": [685, 487, 290, 103], "600 K": [747, 549, 351, 154], "900 K": [768, 581, 383, 185]}, "seebeck_coefficient_with_scattering_by_density_of_states_microvolt_per_K": {"300 K": [643, 445, 251, 75], "600 K": [721, 522, 325, 135], "900 K": [735, 565, 368, 174]}, "seebeck_coefficient_by_axis_microvolt_per_K": {"a": {"300 K": [689, 491, 295, 112], "600 K": [755, 556, 358, 162], "900 K": [774, 588, 390, 192]}, "c": {"300 K": [678, 479, 281, 86], "600 K": [731, 533, 334, 136], "900 K": [753, 565, 366, 168]}}, "conductivity_over_relaxation_time_1e18_per_ohm_m_s": {"300 K": [0.019, 0.19, 1.8, 15], "600 K": [0.013, 0.13, 1.3, 12], "900 K": [0.011, 0.1, 1.0, 9.4]}, "conductivity_over_relaxation_time_by_axis_1e18_per_ohm_m_s": {"a": {"300 K": [0.018, 0.18, 1.8, 15], "600 K": [0.014, 0.14, 1.4, 12], "900 K": [0.011, 0.11, 1.1, 10]}, "c": {"300 K": [0.02, 0.2, 1.9, 15], "600 K": [0.013, 0.13, 1.3, 11], "900 K": [0.0096, 0.094, 0.93, 8.0]}}, "undoped_seebeck_coefficient_microvolt_per_K": {"900 K": null}, "undoped_seebeck_coefficient_with_scattering_by_density_of_states_microvolt_per_K": {"900 K": -293}, "undoped_seebeck_coefficient_by_axis_microvolt_per_K": {"a": {"900 K": null}, "c": {"900 K": 199}}, "undoped_conductivity_over_relaxation_time_1e18_per_ohm_m_s": {"900 K": 0.0017}, "undoped_conductivity_over_relaxation_time_by_axis_1e18_per_ohm_m_s": {"a": {"900 K": 0.0018}, "c": {"900 K": 0.0014}}, "undoped_carriers_of_each_sign_per_cm3": {"900 K": 8.6e+16}, "fermi_level_below_the_valence_band_top_eV": {"300 K": [-0.15, -0.09, -0.02, 0.06], "600 K": [-0.35, -0.23, -0.11, 0.03], "900 K": [-0.57, -0.39, -0.21, -0.01]}, "conductivity_mass_in_electron_masses": {"300 K": [1.5, 1.5, 1.6, 1.8], "600 K": [2.1, 2.1, 2.1, 2.4], "900 K": [2.7, 2.7, 2.7, 3.0]}, "seebeck_mass_in_electron_masses": {"300 K": [4.4, 4.4, 4.4, 3.7], "600 K": [3.6, 3.6, 3.5, 3.2], "900 K": [3.1, 3.1, 3.0, 2.8]}, "highest_power_factor_over_relaxation_time_1e10_W_per_m_K2_s": {"300 K": 21, "600 K": 29, "900 K": 32}, "doping_at_that_power_factor_per_cm3": {"300 K": 4e+20, "600 K": 7e+20, "900 K": 9e+20}, "seebeck_coefficient_at_that_power_factor_microvolt_per_K": {"300 K": 175, "600 K": 190, "900 K": 192}, "gap_of_these_bands_eV": 1.44}, "structure": {"cell": {"a": 11.742, "c": 13.084}, "sites": [["Bi", "18f", 0.0562, 0.2656, 0.1986], ["Sc", "3a", 0, 0, 0], ["Sc", "3b", 0, 0, 0.5], ["S", "18f", 0.0297, 0.1985, 0.3957], ["S", "18f", 0.0323, 0.1896, 0.8828]], "relaxed_in": "r²SCAN+rVV10", "starting_structure": "a calculated one from the Alexandria database"}, "ground_state": {"method": "r²SCAN+rVV10", "program": "dft", "energy_above_hull_meV_per_atom": 62, "magnetic_order": "none"}, "notes_on_the_results": {"notes": ["The undoped crystal's own electrons and holes change the coefficient by 10 μV/K or more up to 10¹⁸ per cm³ at 900 K, and the second set's often at heavier doping and lower temperature too. Those values hang on the gap, and on giving electrons and holes the same relaxation time. r²SCAN usually makes a gap too narrow. HSE06 gives these bands a gap of 1.78 eV.", "The bands have a gap of 1.44 eV, against a gap of 1.96 eV without spin–orbit coupling.", "Within 0.3 eV of their top, the valence bands have maxima at a point near k = (0.04, 0.17, 0.56) (6 valleys), at a point near k = (0.23, 0.38, 0.48) (6 valleys, 0.01 eV lower), at a point near k = (0, 0, 0.5) (2 valleys, 0.08 eV lower), at a point near k = (0.48, −0.31, 0.54) (6 valleys, 0.09 eV lower) and further off at other points. Here k is in the reciprocal axes of the conventional cell. Valleys with a barrier of under 15 meV between them count as one. Where two bands cross, the interpolation can make the crossing look like a valley.", "The sums count the calculated bands' states within 1.2 eV of the band edges, with BoltzTraP2's limit on the Fermi function's argument (fd._FD_XMAX) set to 60. For the second set, our script finds the mean squared velocity at each energy in bins of 0.005 meV, on up to eight randomly shifted k-meshes.", "BoltzTraP2 interpolated the bands from 2,702 k-points that symmetry leaves distinct, and misses further points near the edges by about 1 meV. The crystal's lattice planes lie up to 8.0 Å apart, so each k-point near a band edge was put on a line of 16 across the zone, at right angles to those planes. As a check, the sums were repeated with lines of half as many, with other random shifts. That changes the given tables of Seebeck coefficients and conductivities by 3% or less, with a coefficient's size taken as at least 86 μV/K and at most 500. Any that it changes by over 5%, or doesn't give, is null, as is an axis's coefficient wherever its conductivity is. So is any mass or power factor that rests on one, or itself changes by over 10%, or whose best doping isn't settled.", "The undoped values hang on the gap, and the coefficient above all on the assumption that electrons and holes have the same relaxation time. At 900 K they hold only for a perfect crystal, since a real one's defects can outnumber so few carriers. At 300 and 600 K so few carriers cross the gap that they aren't given."]}, "run_times": {"this_property": ["r²SCAN single point, 2 runs (20 atoms): 5 s (3×3×3 k-mesh) and 9 s (81 k-points) on 4 vCPUs (AMD EPYC 9R45).", "r²SCAN single point with band energies (20 atoms, 3×3×3 k-mesh, bands at 48 k-points): 3 s on one H100 GPU.", "r²SCAN single point with band energies, 2 runs (20 atoms, 3×3×3 k-mesh): 13 s (bands at 19 k-points) and 81 s (bands at 31 k-points) on 4 vCPUs (AMD EPYC).", "r²SCAN+SOC single point with band energies, 3 runs (20 atoms, 3×3×3 k-mesh): from 19 s (bands at 15 k-points) to 1.9 min (bands at 125 k-points) on 16 vCPUs, summing to 3.6 min.", "r²SCAN+SOC single point with band energies, 12 runs (20 atoms, 3×3×3 k-mesh): from 2.1 min to 9.5 min (both of those: bands at 208 k-points) on 16 vCPUs (Intel Xeon), summing to 45 min.", "BoltzTraP2, band interpolation and Boltzmann transport, 2 runs (20 atoms, 18 bands): 20 s (1,250 irreducible k-points) and 63 s (2,702 irreducible k-points) on 4 vCPUs (Intel Xeon).", "BoltzTraP2, band interpolation and search for valleys (20 atoms, 18 bands, 211 irreducible k-points): 2 s on 4 vCPUs (AMD EPYC).", "Together these used 13 vCPU-hours and 3 s of an H100."]}}